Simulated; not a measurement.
{"formula": "YInSe3", "space_group": "R3m", "property": "spin–orbit splittings at the band edges", "method": {"name": "r²SCAN with spin–orbit coupling", "program": "dft", "known_error": "In our tests on 11 semiconductors with no atom heavier than tellurium, r²SCAN's split-off energies were typically 5% under the measured ones (in Carrier and Wei, arXiv:cond-mat/0403409), while its gaps are usually too narrow, and its spin splittings have had only one test against measurement (Sakano et al., arXiv:1205.3005)."}, "notes": ["The bands, and so the gap, were made self-consistent with spin–orbit coupling, with no atom moved.", "Coordinates of k are in the reciprocal axes of the conventional cell."], "caution": "The crystal's structure or ground state is in some doubt; see the notes after the results.", "values": {"r²SCAN_gap_without_the_coupling_eV": 1.07, "r²SCAN_gap_with_the_coupling_eV": 0.93, "valence_top_at": "Γ", "conduction_bottom_at": "near k = (0.01, 0, 0.01)", "valence_split_off_energy_eV": 0.37, "valence_spin_splitting_meV": 0, "valence_spin_splitting_coefficient_α_eV_Å": "under 0.05", "conduction_spin_splitting_meV": 10, "conduction_spin_splitting_coefficient_α_eV_Å": 0.39}, "structure": {"cell": {"a": 4.149, "c": 29.091}, "sites": [["Y", "3a", 0, 0, 0], ["In", "3a", 0, 0, 0.4783], ["Se", "3a", 0, 0, 0.3912], ["Se", "3a", 0, 0, 0.6185], ["Se", "3a", 0, 0, 0.8498]], "relaxed_in": "r²SCAN+rVV10", "starting_structure": "a calculated one from the Alexandria database"}, "ground_state": {"method": "r²SCAN+rVV10", "program": "dft", "energy_above_hull_meV_per_atom": 29, "magnetic_order": "none"}, "notes_on_the_results": {"notes": ["Without the coupling, the valence edge at Γ has three levels within 199 meV. With it, the second pair of levels there lies 139 meV lower than the first, and the third 478 meV lower. That fits one threefold level which the crystal field has split, with a split-off energy of 370 meV, though the levels' orbitals weren't examined.", "Without the coupling, the conduction edge isn't a threefold level that lies clear of the other bands, so it gets no split-off energy.", "Spins at the valence edge: the band's two branches lie within 1 meV of each other. Near Γ they have no splitting that is linear in k, or one with a coefficient under 0.05 eV Å.", "Spins at the conduction edge: the band's two branches lie 10 meV apart. The edge lies 0.013 Å⁻¹ from Γ, where time reversal makes them meet, and 1.7 meV lower than the band there. Near Γ they part by 2αk, with a linear coefficient α of 0.39 eV Å across [0 0 1] and next to nothing along it. The spins circle round the point at right angles to k, in Rashba's pattern. Their component along any one axis makes up at most 50% of their squared length, with each direction of k weighted by its splitting squared. Rashba's pattern makes up 100% of the spins' squared length, with the same weights.", "The remaining notes are on the crystal's structure and ground state.", "At its size, the gap in r²SCAN+rVV10 is typically 20 to 40% too narrow, by our tests, and can be under half the real one."]}, "run_times": {"this_property": ["r²SCAN single point, 2 runs (5 atoms): 5 s (100 k-points) and 9 s (338 k-points) on 4 vCPUs (AMD EPYC).", "r²SCAN single point with band energies, 2 runs (5 atoms, 100 k-points): 6 s (bands at 3 k-points) and 10 s (bands at 59 k-points) on 4 vCPUs (AMD EPYC).", "r²SCAN+SOC single point with band energies (5 atoms, 100 k-points, with a search for the band edges over many further k-points): 14 s on 16 vCPUs (AMD EPYC).", "Together these used 5.7 vCPU-minutes."]}}